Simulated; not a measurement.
{"formula": "MgTi2Co3", "space_group": "P4/mmm", "property": "magnetic moments under pressure", "method": {"name": "r²SCAN, from cells of slightly less and more volume with the shape and atoms relaxed, at 0 K", "program": "dft", "known_error": "In our tests of r²SCAN on three strongly magnetic metals, the net moment's fall with pressure was within 12% of the measured one in two of them, but three times too small in YFe₂, and in 29 crystals whose d ln m/d ln V was 1 or more, another meta-GGA found no magnetic order in half, and typically differed by a factor of two in the rest."}, "notes": ["The remaining notes are on the crystal's structure and ground state.", "r²SCAN puts the magnetic metals Cr, Fe and Co too low in energy beside many of their compounds, so one that has been made can seem unstable, most of all where that element is among its competing phases.", "r²SCAN can give a metal moments that are too large, or that the real one lacks, and can choose the wrong order."], "structure": {"cell": {"a": 2.976, "c": 9.132}, "sites": [["Mg", "1a", 0, 0, 0], ["Ti", "2g", 0, 0, 0.3327], ["Co", "1d", 0.5, 0.5, 0.5], ["Co", "2h", 0.5, 0.5, 0.19]], "relaxed_in": "r²SCAN", "starting_structure": "a calculated one from the Open Quantum Materials Database"}, "values": {"log_moment_slope_with_log_volume": 2.48, "hydrostatic_bulk_modulus_GPa": 112}, "ground_state": {"method": "r²SCAN", "program": "dft", "energy_above_hull_meV_per_atom": 20, "magnetic_order": "ferromagnetic"}, "notes_on_the_results": {"notes": ["With 2% less and more volume (steps of 0.02 in ln V), and the shape and atoms relaxed, in the same magnetic order, the pressure changes by +2.26 and −2.21 GPa, which is a bulk modulus of 112 GPa. Each 1% of volume changes a by 0.28% and c by 0.44%.", "The integral of the spin density's size, which is 0.86 μB per atom, changes by −5.30% when squeezed and by +4.62% when stretched, so d ln m/d ln V is 2.48. The net moment changes by −0.094 and +0.065 μB per formula unit."]}, "run_times": {"this_property": ["r²SCAN relaxation in a fixed cell, 5 runs (6 atoms, 1,152 k-points, spin-polarised): from 6 s (1 step) to 27 s (4 steps) on 16 vCPUs (AMD EPYC), summing to 77 s."]}}